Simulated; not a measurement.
{"formula": "C8H5NO6", "space_group": "C2/c", "property": "band gap under pressure", "method": {"name": "r²SCAN+rVV10, from cells of slightly less and more volume with the shape and atoms relaxed, at 0 K", "program": "dft", "known_error": "In our tests of r²SCAN on nine mostly stiff crystals without moments, the gap's dE/d ln V was on average 1.0 eV from the measured one and its dE/dP 7 meV per GPa, though a soft crystal's error per GPa can be many times that."}, "notes": ["Its molecules, chains or layers are only weakly bound to one another, so the modulus, and any slope per GPa, is rough.", "The remaining notes are on the crystal's structure and ground state.", "In a crystal of molecules, the gap in r²SCAN+rVV10 was typically 35 to 45% narrower than by G₀W₀ in our tests."], "caution": "Some of these results are doubtful; see the notes after them.", "values": {"gap_slope_with_pressure_meV_per_GPa": -33.7, "gap_slope_with_log_volume_eV": 0.5, "least_direct_gap_slope_with_log_volume_eV": 1.36, "hydrostatic_bulk_modulus_GPa": 14.9}, "structure": {"cell": {"a": 5.389, "b": 14.28, "c": 10.939, "beta": 100.2}, "sites": [["C", "4e", 0, 0.0669, 0.25], ["C", "4e", 0, 0.2604, 0.25], ["C", "8f", 0.1475, 0.2119, 0.1797], ["C", "8f", 0.148, 0.1141, 0.1776], ["C", "8f", 0.1976, 0.437, 0.9004], ["H", "4e", 0, 0.3361, 0.25], ["H", "8f", 0.0606, 0.4228, 0.5022], ["H", "8f", 0.2638, 0.2496, 0.1253], ["O", "8f", 0.0349, 0.3841, 0.9437], ["O", "8f", 0.1703, 0.075, 0.8196], ["O", "8f", 0.2231, 0.4784, 0.4205], ["N", "4e", 0, 0.9636, 0.25]], "relaxed_in": "r²SCAN+rVV10", "starting_structure": "a measured one from the Crystallography Open Database"}, "ground_state": {"method": "r²SCAN+rVV10", "program": "dft", "energy_above_hull_meV_per_atom": 345, "band_gap_eV": 3.55, "magnetic_order": "none"}, "notes_on_the_results": {"notes": ["With 2% less and more volume (steps of 0.02 in ln V), and the shape and atoms relaxed, the pressure changes by +0.33 and −0.27 GPa, which is a bulk modulus of 14.9 GPa. Each 1% of volume changes a by 0.36%, b by 0.30% and c by 0.25%, and the angles too.", "The r²SCAN+rVV10 gap changes by −10 meV when squeezed and by +10 meV when stretched, so dE/d ln V is 0.50 eV and dE/dP is −33.7 meV per GPa.", "The least direct gap changes by −28 meV when squeezed and by +26 meV when stretched, so its dE/d ln V is 1.36 eV and its dE/dP is −90.9 meV per GPa.", "A slope of under 1 eV in the volume is within the method's error, so even its sign is unsure."]}, "run_times": {"this_property": ["r²SCAN+rVV10 relaxation in a fixed cell, 9 runs (40 atoms, 108 k-points): from 10 s (3 steps) to 64 s (8 steps) on 16 vCPUs, summing to 5.3 min.", "r²SCAN+rVV10 single point with band energies, 3 runs (40 atoms, bands at 32 k-points): from 5 s (30 k-points) to 16 s (24 k-points) on 16 vCPUs, summing to 37 s.", "Together these used 95 vCPU-minutes."]}}